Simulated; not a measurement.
{"formula": "La3ScO6", "space_group": "R-3", "property": "quasiparticle band gap", "method": {"name": "G₀W₀ from r²SCAN with the DFT code's correction for the incomplete basis and the self-energy's off-diagonal terms, without phonons or spin–orbit coupling, but for the values that name the coupling", "program": "The DFT code, with the basis correction and the off-diagonal terms from", "known_error": "In our tests on 3 compounds of La or Th, G₀W₀ from r²SCAN with the basis correction and the off-diagonal terms missed 3 measured band gaps by 0.4 eV on average (by 7% in the median) and by 0.6 at worst, and was always too wide. Spin–orbit coupling was included in those tests."}, "notes": ["For the gap with spin–orbit coupling, each band edge is moved as the coupling moves it in r²SCAN.", "Excitons absorb light below this gap: by some tens of meV in a covalent semiconductor, by up to several tenths of an eV in an oxide, and by 1 to 4 eV where molecular ions or separate groups, such as NO₂⁻ or VO₄³⁻, hold them.", "Coordinates of k are in the reciprocal axes of the conventional cell."], "caution": "Some of these results are doubtful; see the notes after them.", "structure": {"cell": {"a": 10.007, "c": 11.429}, "sites": [["La", "18f", 0.0406, 0.2668, 0.2045], ["Sc", "3a", 0, 0, 0], ["Sc", "3b", 0, 0, 0.5], ["O", "18f", 0.0272, 0.1815, 0.8865], ["O", "18f", 0.0308, 0.2025, 0.4056]], "relaxed_in": "r²SCAN", "starting_structure": "a calculated one from the Materials Project"}, "values": {"band_gap_eV": 6.0, "gap_type": "direct, or nearly so", "valence_top_at": "Γ", "conduction_bottom_at": "Γ", "least_direct_gap_eV": 6.0, "numerical_error_eV": 0.26, "quasiparticle_weight_at_valence_top": 0.76, "quasiparticle_weight_at_conduction_bottom": 0.82, "gap_between_the_same_states_in_r²SCAN_eV": 4.52, "gap_between_the_same_states_with_bare_exchange_eV": 14.9, "band_gap_with_spin_orbit_eV": 5.99, "least_direct_gap_with_spin_orbit_eV": 5.99}, "ground_state": {"method": "r²SCAN", "program": "dft", "energy_above_hull_meV_per_atom": 44, "band_gap_eV": 4.52, "magnetic_order": "none"}, "notes_on_the_results": {"notes": ["Other k-points, in another valley or along a flat band, lie so near an edge in energy that whether the gap is direct is too close to tell. Taken at face value, the valence band is 0.02 eV lower at a point near k = (0.75, 0, 0) than at Γ.", "On 16 k-points, with the screening and the empty bands cut off at 100 eV, G₀W₀'s gap is an unconverged 6.01 eV between the two states that form the edges with the basis correction, but before the bands mix. Extrapolating the mesh, from 8 and 16 points, changes that by 0.00 eV. The DFT code's own correction for the incomplete basis, taken from two further runs on that finer mesh, one without it and one with it and with the program's own choice of bands and screening cutoff, changes it by +0.31 eV. The self-energy's off-diagonal terms, which let the bands mix, are from one more run on that mesh, with more bands, and change the gap by −0.32 eV. The numerical error is about ±0.26 eV, mostly from the basis. The basis's share of that error isn't measured for this crystal, but is taken as 40% of the correction, and at least 0.25 eV. That of the mixing is taken as 1% of the gap.", "r²SCAN can mix the empty f levels of La with the d levels, which the off-diagonal terms can undo.", "The weights Z, the gaps between the same states and any remark on the bands' order are for the states before they mix.", "The compact f levels of La converge very slowly with the basis in GW, so where they form a band edge, the gap rests on the DFT code's correction for that basis, and may be off by a few tenths of an eV.", "Spin–orbit coupling changes r²SCAN's gap by under 0.02 eV.", "The quasiparticle equation is linearised, but for the off-diagonal terms' effect, which is the difference between its roots with and without them. The weights Z are from the runs without the basis correction.", "The DFT code gives the quasiparticle levels and their correction for the basis, and our own scripts extrapolate them in k-points and interpolate them onto a denser mesh of k-points.", "The remaining notes are on the crystal's structure and ground state.", "Learned potentials relaxed some other structures of this formula and put them higher, and DFT didn't calculate them, so one may still be lower."]}, "run_times": {"this_property": ["G₀W₀@r²SCAN quasiparticle energies with their ground state (20 atoms, 2×2×2 k-mesh, 830 bands, 100 eV screening cutoff): 60 s on 4 vCPUs (AMD EPYC).", "G₀W₀@r²SCAN quasiparticle energies with their ground state (20 atoms, 16 k-points, 830 bands, 100 eV screening cutoff): 34 s on 16 vCPUs (AMD EPYC).", "r²SCAN single point with band energies, 2 runs (20 atoms, 32 k-points): 9 s (bands at 1 k-point) and 10 s (bands at 2 k-points) on 4 vCPUs (AMD EPYC).", "G₀W₀@r²SCAN quasiparticle energies without the basis correction, with their ground state (20 atoms, 16 k-points, 830 bands, 100 eV screening cutoff): 1.9 min on 4 vCPUs (Intel Xeon).", "G₀W₀@r²SCAN quasiparticle energies with the basis correction, with their ground state (20 atoms, 16 k-points, 590 bands, 101 eV screening cutoff): 1.8 min on 4 vCPUs (Intel Xeon).", "G₀W₀@r²SCAN quasiparticle energies with the basis correction and off-diagonal terms, with their ground state (20 atoms, 16 k-points, 726 bands, 101 eV screening cutoff): 7.4 min on 4 vCPUs (Intel Xeon).", "r²SCAN+SOC single point with band energies (20 atoms, 32 k-points, with a search for the band edges over many further k-points): 16 s on 16 vCPUs (AMD EPYC).", "Together these used 63 vCPU-minutes."]}}